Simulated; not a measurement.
{"formula": "NpO(AsO4)", "space_group": "C2/c", "property": "refractive index and optical absorption", "method": {"name": "r²SCAN by independent particles, moved to HSE06's gap, without excitons, local fields, phonons or spin–orbit coupling", "program": "dft", "known_error": "We have no test on magnets, and in our tests on 54 other crystals with direct gaps over 1.2 eV, it missed the refractive index measured below the gap by 3% on average."}, "notes": ["Spin–orbit coupling, which is left out, splits a partly filled f shell, and may change the gap and this spectrum markedly.", "The onsets share the error of HSE06's gap. We have no test on such magnets, and in our tests on four magnetic dioxides of actinides HSE06 missed the measured gap by 0.3 eV on average.", "The remaining notes are on the crystal's structure and ground state.", "A partly filled 5f shell has several states in r²SCAN, and a calculation can end in one that is up to 0.1 eV per atom above the lowest, with another gap and another ranking of the magnetic orders.", "The ground state's moments on neptunium are the spins alone, without the orbital moments that spin–orbit coupling brings. The real moments on neptunium, and their order, may be quite different, or they may vanish.", "r²SCAN puts the filled 5f levels of neptunium too high and the empty ones too low, so the real gap may be much wider than r²SCAN's, as it was by 1.5 to 2 eV in our tests of three dioxides.", "With spin–orbit coupling a gap in r²SCAN is usually too narrow, so it needn't be nearer the real one than the gap without.", "r²SCAN can choose the wrong magnetic order, or give one to a crystal that really has none."], "caution": "Some of these results are doubtful; see the notes after them.", "values": {"refractive_index_at_long_wavelengths": 1.88, "electronic_permittivity": 3.54, "refractive_index_at_589_nm": 1.93, "refractive_index_at_589_nm_by_polarisation": {"along b": 1.86, "perpendicular to the bc plane": 1.87, "along c": 2.04}, "birefringence_at_long_wavelengths": 0.165, "birefringence_at_589_nm": 0.181, "abbe_number": 27, "onset_of_direct_absorption_at_1_per_μm_eV": 3.42, "onset_above_band_gap_eV": 0.12, "onset_of_direct_absorption_at_10_per_μm_eV": 4.95, "direct_absorption_at_589_nm_per_μm": 0, "efficiency_of_an_ideal_solar_cell_0.5_μm_thick_by_direct_absorption_percent": 1.4}, "structure": {"cell": {"a": 8.258, "b": 7.882, "c": 8.01, "beta": 120.48}, "sites": [["Np", "4a", 0, 0, 0], ["As", "4e", 0, 0.3877, 0.25], ["O", "4e", 0, 0.944, 0.25], ["O", "8f", -0.0123, 0.2638, 0.0708], ["O", "8f", 0.1922, 0.5105, 0.3427]], "relaxed_in": "r²SCAN", "starting_structure": "a calculated one from the Alexandria database"}, "ground_state": {"method": "r²SCAN", "program": "dft", "energy_above_hull_meV_per_atom": 0, "magnetic_order": "antiferromagnetic"}, "notes_on_the_results": {"notes": ["Every transition is moved up by 2.15 eV, which makes the least direct gap 3.30 eV, as in HSE06. That is also its band gap.", "The transition across r²SCAN's least direct gap is forbidden or nearly so: its Kane energy 2|p|²/m is under 0.01 eV. The first transition at that point whose mean Kane energy is 1 eV or more lies 2.77 eV higher.", "Some polarisation reaches 1 per μm at 3.40 eV, and at 3.90 eV all of them do, a spread of 0.50 eV. The first polarisation lies along b and the last at 14° from a, 90° apart. In between, the strongest absorption falls back to 1.3 per μm, at 3.74 eV.", "Up to 10 eV, the mean ε₂, smoothed by 0.1 eV, has 5 peaks, of which the lowest in energy and the most prominent are 0.25 at 3.6 eV, 3.2 at 6.2 eV, 3.3 at 7.4 eV and 2.9 at 8.8 eV.", "The shift exceeds the gap that it corrects, so the strength of the absorption near the edge is uncertain. Where that absorption is strong, the index is uncertain too, even at long wavelengths. In a magnet one shift for all transitions is crude, and those within an ion's own shell, which colour many such crystals, are missing. Local fields, which are strong in a molecule or a molecular ion, would lower the index most along its bonds, and can halve the birefringence. With Np, spin–orbit coupling could lower the edge by anything from almost nothing to about 1.2 eV, and no value from this spectrum is corrected for that. If p, d or f levels of Np form a band edge, spin–orbit coupling mixes them, which can brighten a weak or forbidden transition, though not one that parity forbids, and can shrink the spread between polarisations. r²SCAN misplaces the f levels of Np, so the transitions from or to them are unreliable."]}, "run_times": {"this_property": ["HSE06 single point with band energies, 2 runs (28 atoms, 20 k-points, bands at 7 k-points, spin-polarised): 14 to 24 min each on 16 vCPUs (Intel Xeon).", "PBEsol+U single point, 2 runs (28 atoms, 6 k-points, spin-polarised): 24 to 25 s each on 4 vCPUs.", "PBEsol+U search for the lowest filling of the orbitals (28 atoms, 6 k-points, spin-polarised, light settings): 2.3 min on 4 vCPUs (Intel Xeon).", "r²SCAN single point with independent-particle optics, 2 runs (28 atoms, 96 k-points, spin-polarised): 82 s (1 k-point for the optics, 85 empty bands) and 55 min (140 empty bands, k·p interpolation between the k-points) on 16 vCPUs (Intel Xeon).", "Together these used 25 vCPU-hours."]}}